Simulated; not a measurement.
{"material": "amorphous Hf₀.₆Mg₀.₄O₁.₆ on monolayer MoTe₂", "family": "amorphous insulators on monolayer channels", "design": {"channel": "MoTe2", "host": "Hf", "guest": "Mg", "share": 0.4, "nitrogen": 0}, "what": "one periodic stack of amorphous Hf₀.₆Mg₀.₄O₁.₆ and monolayer MoTe₂, with two interfaces", "formula": "Hf34Mg23Mo12H8O95Te24", "method": "A stack is periodic, with one perfect trigonal prismatic sheet of 12 formula units between the two faces of a film of the insulator. The film was melted and quenched alone by the learned potential PET-MAD, with every mass set to 25 u, and four hydrogens on each face, which extra anions balance (two H₂O in an oxide). Restraints kept it within 21 Å, the anions apart, and each hydrogen on an anion near its face. That potential, with D3's dispersion, laid the sheet on the film and set the stack's height. Then r²SCAN+rVV10 relaxed its atoms for up to about eight steps at Γ, and r²SCAN at one other k-point lined up the sheet and the film's middle by the potentials at their atoms. The insulator's edges are medians over 6 cells of the glass alone, which PET-MAD quenched and r²SCAN relaxed. They are from PBE0 with 1/ε∞ of exact exchange, in one snapshot of PET-MAD's zero-point and 300 K vibrations. The sheet is cut from the 2H crystal, as r²SCAN+rVV10 relaxes that. Its edges are the free sheet's in HSE06, each moved as spin–orbit coupling moves r²SCAN's. The code is our DFT code, but for the crystal, the spin–orbit shifts and the glass's ε∞, which are VASP's.", "check_against_measurements": {"summary": "This method failed its check, against 20 barriers for holes by photoemission on MoS₂ and WS₂ of one or more layers. A change of insulator was 1.31 eV off (root mean square), where 0.5 was allowed and predicting no change gives 1.28. The values were 1.0 eV off, and the worst, one each of TiO₂ and ZnO, 2.5 eV. Three changes of channel on silica were 0.95 eV off, against 0.57. Six conduction edges by internal photoemission were from 0.4 eV too low to 1.4 eV too high. These figures are from before hydrogen was tethered to the anions in the melt. The channel's gap, which the barrier for electrons subtracts, is unchecked, as are the density, the permittivity and the bonds.", "properties": {}}, "caveats": ["The barriers rest on the dipoles of the film's faces, which the potential and the assumed amount of hydrogen set, and the standard errors leave that out. The potential feels no long-range field, and nothing keeps a film unpolarised. So a stack's barriers are for the film's middle, between faces whose own can differ by 2 eV. An insulator that is grown on a sheet may meet it quite differently, and its screening of the sheet's gap isn't included.", "A stack has a gap if r²SCAN gives it over 0.3 eV at its one k-point. The others are averaged in, and the mean is unsound if they are the majority.", "By our own rule, a cell is partly crystallised if its cations' strongest Bragg peak is over half a perfect crystal's. Glassy ones have 0.15 to 0.4 of it, and some lie between.", "The hybrid's gaps of these glasses can miss those of real films by about 2 eV either way. Silica's is 9.9 eV against a measured 8.9 (Afanas'ev and Stesmans, 2000).", "The quick quench leaves defects in some films, such as molecules of water, or silicon with under four anions."], "this_stack": {"electron_barrier_ev": 2.466, "hole_barrier_ev": 2.401, "r2scan_gap_at_one_k_point_ev": 1.506}, "mean_of_all_stacks": {"electron_barrier_ev": 2.439, "hole_barrier_ev": 2.426, "percent_with_a_gap": 100.0}, "partly_crystallised": false, "strongest_bragg_peak_of_the_cations": 0.208, "closest_pair_across_without_hydrogen": {"atoms": "Te–O", "angstrom": 3.01}, "hydrogens_on_no_anion": 0, "quench_ps": 15.0, "structure_from_learned_potential": {"lattice_angstrom": [[12.271, 0.0, 0.0], [-6.135, 10.627, 0.0], [0.0, 0.0, 25.409]], "sites_fractional": [["Mo", 0.1533, 0.6619, 0.063], ["Te", 0.8198, 0.3259, 0.9909], ["Te", 0.8215, 0.328, 0.1302], ["Mo", 0.317, 0.9901, 0.0642], ["Te", 0.9869, 0.6606, 0.9906], ["Te", 0.9851, 0.66, 0.1328], ["Mo", 0.1535, 0.16, 0.0634], ["Te", 0.8189, 0.8262, 0.9911], ["Te", 0.8192, 0.8267, 0.1323], ["Mo", 0.3212, 0.4937, 0.0634], ["Te", 0.9884, 0.1601, 0.9914], ["Te", 0.9858, 0.1602, 0.1328], ["Mo", 0.4861, 0.8271, 0.0632], ["Te", 0.1563, 0.497, 0.9932], ["Te", 0.1532, 0.4937, 0.1331], ["Mo", 0.4855, 0.327, 0.0637], ["Te", 0.1535, 0.9939, 0.9921], ["Te", 0.1508, 0.9916, 0.1338], ["Mo", 0.6521, 0.6597, 0.062], ["Te", 0.319, 0.3263, 0.9926], ["Te", 0.3196, 0.3267, 0.1344], ["Mo", 0.8198, 0.9937, 0.0619], ["Te", 0.4853, 0.6604, 0.9919], ["Te", 0.4875, 0.6606, 0.1336], ["Mo", 0.6536, 0.1589, 0.0624], ["Te", 0.3198, 0.8267, 0.992], ["Te", 0.3196, 0.8256, 0.1347], ["Mo", 0.82, 0.4945, 0.0613], ["Te", 0.4819, 0.1558, 0.9954], ["Te", 0.4871, 0.1594, 0.1338], ["Mo", 0.9858, 0.8263, 0.062], ["Te", 0.6502, 0.4918, 0.9921], ["Te", 0.6544, 0.4943, 0.133], ["Mo", 0.9881, 0.3271, 0.0617], ["Te", 0.6522, 0.9919, 0.9915], ["Te", 0.6543, 0.9938, 0.1333], ["O", 0.046, 0.353, 0.7803], ["Hf", 0.8542, 0.1454, 0.4125], ["Hf", 0.2871, 0.5533, 0.6655], ["O", 0.5104, 0.1411, 0.3095], ["O", 0.4394, 0.7881, 0.3], ["Hf", 0.7695, 0.6064, 0.4831], ["O", 0.4582, 0.1555, 0.4259], ["O", 0.6235, 0.0269, 0.6509], ["O", 0.5833, 0.0345, 0.5416], ["O", 0.054, 0.1172, 0.8502], ["O", 0.4649, 0.1378, 0.5815], ["O", 0.8501, 0.2152, 0.6084], ["Mg", 0.8679, 0.2699, 0.7774], ["Mg", 0.8959, 0.495, 0.3817], ["Mg", 0.6216, 0.1717, 0.8386], ["Mg", 0.8082, 0.5095, 0.5951], ["O", 0.3718, 0.9769, 0.4945], ["O", 0.9907, 0.4396, 0.5274], ["Hf", 0.4383, 0.8619, 0.8106], ["Hf", 0.572, 0.8313, 0.6496], ["O", 0.8281, 0.9129, 0.8103], ["O", 0.1404, 0.3376, 0.5568], ["Mg", 0.8303, 0.3462, 0.4856], ["O", 0.4951, 0.3839, 0.5995], ["O", 0.5096, 0.3697, 0.7093], ["Mg", 0.2995, 0.3369, 0.5801], ["O", 0.9337, 0.7679, 0.4538], ["Hf", 0.3655, 0.0935, 0.7941], ["Mg", 0.2964, 0.7193, 0.4365], ["O", 0.718, 0.6009, 0.5605], ["O", 0.1422, 0.024, 0.4503], ["O", 0.1957, 0.7953, 0.5579], ["O", 0.9748, 0.899, 0.5556], ["O", 0.5967, 0.2191, 0.6654], ["O", 0.5065, 0.5203, 0.2962], ["O", 0.0145, 0.1196, 0.6622], ["O", 0.4556, 0.0141, 0.8466], ["Hf", 0.783, 0.7868, 0.5826], ["O", 0.2907, 0.4611, 0.8001], ["O", 0.8772, 0.5222, 0.4606], ["Hf", 0.9642, 0.9338, 0.4805], ["Mg", 0.3141, 0.0999, 0.4803], ["O", 0.4111, 0.2768, 0.8135], ["O", 0.7424, 0.694, 0.7338], ["O", 0.4097, 0.5033, 0.696], ["Mg", 0.1421, 0.2884, 0.8241], ["Hf", 0.7119, 0.7217, 0.8059], ["Hf", 0.562, 0.4366, 0.8557], ["O", 0.6809, 0.6474, 0.4275], ["Hf", 0.6013, 0.7614, 0.4527], ["O", 0.9412, 0.4807, 0.6264], ["Hf", 0.1625, 0.0908, 0.6832], ["O", 0.2157, 0.5915, 0.4941], ["Hf", 0.3584, 0.6417, 0.5456], ["O", 0.5565, 0.181, 0.766], ["Hf", 0.9992, 0.5243, 0.6979], ["Hf", 0.6932, 0.2265, 0.3201], ["O", 0.6027, 0.429, 0.4772], ["O", 0.4742, 0.4114, 0.3894], ["O", 0.1376, 0.411, 0.8766], ["O", 0.0738, 0.7279, 0.673], ["O", 0.2592, 0.4262, 0.3214], ["O", 0.7324, 0.6061, 0.8612], ["O", 0.9686, 0.3319, 0.4354], ["Mg", 0.4298, 0.2259, 0.6454], ["O", 0.919, 0.0585, 0.4564], ["O", 0.2766, 0.2406, 0.6429], ["Hf", 0.5643, 0.5159, 0.6512], ["O", 0.7519, 0.1342, 0.8224], ["O", 0.5775, 0.791, 0.8162], ["Hf", 0.8744, 0.5839, 0.822], ["O", 0.4678, 0.4937, 0.8949], ["O", 0.9983, 0.9324, 0.366], ["Mg", 0.0128, 0.958, 0.8097], ["O", 0.4571, 0.7959, 0.4794], ["O", 0.367, 0.93, 0.6516], ["O", 0.7346, 0.0989, 0.3458], ["O", 0.097, 0.4046, 0.6731], ["O", 0.7164, 0.3366, 0.5537], ["O", 0.2214, 0.8904, 0.3464], ["O", 0.7202, 0.3598, 0.3699], ["Mg", 0.567, 0.8941, 0.3524], ["O", 0.1974, 0.0131, 0.833], ["O", 0.9526, 0.6577, 0.3521], ["O", 0.7819, 0.3161, 0.2575], ["Hf", 0.4981, 0.0438, 0.7029], ["O", 0.4045, 0.7324, 0.6872], ["O", 0.4389, 0.931, 0.3898], ["O", 0.0111, 0.5477, 0.8386], ["Mg", 0.3014, 0.787, 0.3338], ["O", 0.1763, 0.6053, 0.7328], ["O", 0.7169, 0.174, 0.4534], ["O", 0.8928, 0.7741, 0.6408], ["Hf", 0.3897, 0.9391, 0.5697], ["Hf", 0.028, 0.3832, 0.5963], ["O", 0.7214, 0.9103, 0.7023], ["O", 0.2835, 0.1676, 0.3482], ["Mg", 0.3857, 0.6187, 0.326], ["O", 0.357, 0.2762, 0.5087], ["Mg", 0.2547, 0.7865, 0.6987], ["O", 0.9196, 0.5994, 0.7453], ["Mg", 0.1156, 0.112, 0.3835], ["Hf", 0.9258, 0.7598, 0.7177], ["O", 0.564, 0.9586, 0.7525], ["O", 0.0273, 0.2082, 0.3683], ["Mg", 0.056, 0.2579, 0.7181], ["O", 0.5321, 0.7054, 0.3792], ["Hf", 0.0573, 0.8016, 0.3909], ["Mg", 0.1115, 0.3927, 0.4882], ["O", 0.6201, 0.6999, 0.6309], ["O", 0.7581, 0.8056, 0.5031], ["O", 0.4642, 0.5896, 0.4949], ["Hf", 0.5422, 0.0084, 0.4595], ["Hf", 0.7384, 0.9906, 0.7765], ["O", 0.8646, 0.1401, 0.7308], ["O", 0.4511, 0.8054, 0.585], ["O", 0.1935, 0.236, 0.7488], ["O", 0.5377, 0.5388, 0.7964], ["O", 0.7506, 0.9295, 0.6003], ["O", 0.0406, 0.9413, 0.7333], ["O", 0.3385, 0.1059, 0.7169], ["O", 0.92, 0.7632, 0.8068], ["O", 0.8423, 0.3655, 0.7239], ["O", 0.7207, 0.4958, 0.664], ["Hf", 0.3701, 0.066, 0.3593], ["Mg", 0.3622, 0.3484, 0.3266], ["Hf", 0.1562, 0.5293, 0.8118], ["Hf", 0.408, 0.4224, 0.4601], ["O", 0.2035, 0.5804, 0.6017], ["O", 0.712, 0.4283, 0.7991], ["O", 0.9787, 0.418, 0.3382], ["O", 0.6009, 0.293, 0.8833], ["O", 0.3771, 0.528, 0.5997], ["O", 0.2367, 0.3927, 0.4365], ["Mg", 0.5398, 0.3184, 0.5394], ["O", 0.32, 0.6866, 0.8363], ["Hf", 0.0645, 0.6298, 0.5072], ["Hf", 0.8356, 0.0674, 0.654], ["O", 0.139, 0.7323, 0.4421], ["Mg", 0.5795, 0.3338, 0.4128], ["O", 0.2445, 0.6169, 0.3712], ["Hf", 0.6588, 0.1758, 0.5935], ["Hf", 0.0635, 0.8126, 0.6017], ["O", 0.1703, 0.9823, 0.6283], ["Hf", 0.6745, 0.3641, 0.7231], ["O", 0.9469, 0.6543, 0.5533], ["Hf", 0.3761, 0.3826, 0.7563], ["O", 0.6626, 0.9413, 0.4267], ["Mg", 0.5929, 0.5866, 0.3629], ["Mg", 0.4306, 0.5965, 0.8427], ["Hf", 0.1291, 0.4019, 0.3715], ["O", 0.3377, 0.9063, 0.7596], ["H", 0.9769, 0.4342, 0.3012], ["H", 0.9392, 0.9062, 0.3376], ["H", 0.7947, 0.3023, 0.2213], ["H", 0.5323, 0.5431, 0.2604], ["H", 0.1936, 0.0628, 0.8618], ["H", 0.0653, 0.3889, 0.8983], ["H", 0.9913, 0.1032, 0.8762], ["H", 0.557, 0.2483, 0.9149]]}, "structure_after_r2scan": {"lattice_angstrom": [[12.271, 0.0, 0.0], [-6.135, 10.627, 0.0], [0.0, 0.0, 25.409]], "sites_fractional": [["Mo", 0.0893, 0.6395, 0.0623], ["Te", 0.759, 0.3037, 0.9911], ["Te", 0.7543, 0.3024, 0.1298], ["Mo", 0.2538, 0.9681, 0.0615], ["Te", 0.9237, 0.6376, 0.9899], ["Te", 0.9225, 0.6391, 0.1327], ["Mo", 0.0906, 0.1384, 0.0611], ["Te", 0.7552, 0.8043, 0.9891], ["Te", 0.7549, 0.8042, 0.1312], ["Mo", 0.2578, 0.471, 0.0612], ["Te", 0.9246, 0.1385, 0.9899], ["Te", 0.923, 0.1354, 0.1325], ["Mo", 0.4219, 0.8038, 0.0614], ["Te", 0.0882, 0.4719, 0.9933], ["Te", 0.0905, 0.4711, 0.1326], ["Mo", 0.4225, 0.3043, 0.061], ["Te", 0.0888, 0.9706, 0.9902], ["Te", 0.0876, 0.9698, 0.1317], ["Mo", 0.5888, 0.6381, 0.0602], ["Te", 0.2575, 0.3053, 0.9893], ["Te", 0.2571, 0.3044, 0.1321], ["Mo", 0.7564, 0.9713, 0.0604], ["Te", 0.4217, 0.6378, 0.9897], ["Te", 0.4235, 0.6378, 0.1321], ["Mo", 0.5876, 0.1352, 0.0605], ["Te", 0.2548, 0.8028, 0.9903], ["Te", 0.2566, 0.8044, 0.1331], ["Mo", 0.7588, 0.4722, 0.0615], ["Te", 0.4186, 0.1343, 0.9916], ["Te", 0.4217, 0.1365, 0.1318], ["Mo", 0.9211, 0.8033, 0.0606], ["Te", 0.5924, 0.471, 0.9912], ["Te", 0.5899, 0.4719, 0.1314], ["Mo", 0.9235, 0.3019, 0.0623], ["Te", 0.5882, 0.9694, 0.9896], ["Te", 0.5897, 0.9707, 0.1318], ["O", 0.0585, 0.3575, 0.7822], ["Hf", 0.8721, 0.1514, 0.4134], ["Hf", 0.3009, 0.5572, 0.6664], ["O", 0.5322, 0.1471, 0.3099], ["O", 0.4534, 0.792, 0.3003], ["Hf", 0.7859, 0.6122, 0.4844], ["O", 0.472, 0.163, 0.4256], ["O", 0.637, 0.0323, 0.6513], ["O", 0.5985, 0.0401, 0.5426], ["O", 0.0651, 0.124, 0.8499], ["O", 0.4799, 0.1435, 0.5822], ["O", 0.8644, 0.2207, 0.6094], ["Mg", 0.8801, 0.2726, 0.7793], ["Mg", 0.9134, 0.501, 0.3819], ["Mg", 0.6326, 0.1785, 0.8395], ["Mg", 0.8236, 0.514, 0.5956], ["O", 0.3878, 0.9818, 0.4948], ["O", 0.0066, 0.4459, 0.5285], ["Hf", 0.45, 0.8693, 0.8105], ["Hf", 0.5857, 0.8362, 0.65], ["O", 0.8401, 0.9162, 0.8115], ["O", 0.1551, 0.3429, 0.5576], ["Mg", 0.8462, 0.3525, 0.4864], ["O", 0.511, 0.3894, 0.6002], ["O", 0.5257, 0.376, 0.7096], ["Mg", 0.3148, 0.3426, 0.5807], ["O", 0.9474, 0.7752, 0.4528], ["Hf", 0.3774, 0.0993, 0.794], ["Mg", 0.3124, 0.7265, 0.4371], ["O", 0.7327, 0.6061, 0.5618], ["O", 0.1565, 0.027, 0.4492], ["O", 0.2099, 0.7996, 0.5588], ["O", 0.99, 0.9031, 0.5564], ["O", 0.612, 0.2254, 0.666], ["O", 0.5223, 0.5263, 0.2966], ["O", 0.0278, 0.1241, 0.6628], ["O", 0.4654, 0.0206, 0.8465], ["Hf", 0.7974, 0.7926, 0.5835], ["O", 0.3043, 0.4699, 0.7954], ["O", 0.8932, 0.5287, 0.4609], ["Hf", 0.9802, 0.9396, 0.4818], ["Mg", 0.3294, 0.105, 0.4797], ["O", 0.4216, 0.2821, 0.8128], ["O", 0.7545, 0.6979, 0.7336], ["O", 0.4272, 0.5101, 0.6947], ["Mg", 0.1603, 0.2968, 0.8249], ["Hf", 0.7235, 0.7246, 0.8058], ["Hf", 0.5694, 0.4398, 0.8565], ["O", 0.6964, 0.6518, 0.4281], ["Hf", 0.6174, 0.766, 0.4533], ["O", 0.9572, 0.4871, 0.6271], ["Hf", 0.176, 0.0951, 0.6831], ["O", 0.2322, 0.5981, 0.4946], ["Hf", 0.3734, 0.6477, 0.5468], ["O", 0.5689, 0.1865, 0.7664], ["Hf", 0.0107, 0.5269, 0.699], ["Hf", 0.7146, 0.234, 0.3204], ["O", 0.6199, 0.4348, 0.478], ["O", 0.4902, 0.4174, 0.3899], ["O", 0.1682, 0.4273, 0.8767], ["O", 0.0855, 0.7323, 0.6743], ["O", 0.2747, 0.4301, 0.3222], ["O", 0.7417, 0.6073, 0.8617], ["O", 0.9861, 0.3384, 0.4363], ["Mg", 0.4451, 0.2329, 0.6462], ["O", 0.9338, 0.0633, 0.458], ["O", 0.2912, 0.2473, 0.6442], ["Hf", 0.5829, 0.5227, 0.6514], ["O", 0.7608, 0.1362, 0.8236], ["O", 0.5912, 0.7971, 0.8152], ["Hf", 0.8856, 0.5863, 0.8226], ["O", 0.4693, 0.4949, 0.8929], ["O", 0.0158, 0.9368, 0.3625], ["Mg", 0.0243, 0.9627, 0.8097], ["O", 0.4746, 0.8031, 0.48], ["O", 0.3805, 0.935, 0.652], ["O", 0.7544, 0.1071, 0.347], ["O", 0.1106, 0.4086, 0.6739], ["O", 0.7325, 0.342, 0.5544], ["O", 0.2389, 0.8966, 0.347], ["O", 0.7372, 0.3659, 0.3702], ["Mg", 0.5811, 0.8976, 0.3529], ["O", 0.2084, 0.0192, 0.8329], ["O", 0.9715, 0.6637, 0.352], ["O", 0.8144, 0.3188, 0.2583], ["Hf", 0.5112, 0.0493, 0.7033], ["O", 0.4174, 0.7368, 0.6874], ["O", 0.4562, 0.9375, 0.3907], ["O", 0.024, 0.5526, 0.8388], ["Mg", 0.3134, 0.7889, 0.3334], ["O", 0.1885, 0.61, 0.7329], ["O", 0.7339, 0.1789, 0.4546], ["O", 0.9062, 0.7785, 0.6414], ["Hf", 0.4042, 0.9455, 0.5704], ["Hf", 0.0415, 0.387, 0.5972], ["O", 0.7334, 0.9148, 0.7034], ["O", 0.302, 0.172, 0.3469], ["Mg", 0.4008, 0.6228, 0.3267], ["O", 0.3726, 0.2826, 0.5086], ["Mg", 0.2679, 0.7909, 0.6987], ["O", 0.927, 0.5993, 0.7458], ["Mg", 0.1326, 0.1148, 0.3815], ["Hf", 0.9386, 0.7629, 0.7183], ["O", 0.576, 0.9637, 0.7527], ["O", 0.0446, 0.2129, 0.3694], ["Mg", 0.0686, 0.2619, 0.7197], ["O", 0.5463, 0.7093, 0.38], ["Hf", 0.0732, 0.8077, 0.3909], ["Mg", 0.1285, 0.3998, 0.4891], ["O", 0.6336, 0.7054, 0.6308], ["O", 0.7729, 0.8101, 0.5039], ["O", 0.4801, 0.5956, 0.4957], ["Hf", 0.5604, 0.0112, 0.461], ["Hf", 0.7489, 0.9925, 0.7777], ["O", 0.8773, 0.1432, 0.7324], ["O", 0.4661, 0.8121, 0.5854], ["O", 0.207, 0.2402, 0.749], ["O", 0.5502, 0.543, 0.7961], ["O", 0.7662, 0.9353, 0.6017], ["O", 0.0535, 0.945, 0.7334], ["O", 0.352, 0.1116, 0.7166], ["O", 0.9303, 0.7655, 0.8067], ["O", 0.8551, 0.3673, 0.7245], ["O", 0.7381, 0.5008, 0.6648], ["Hf", 0.3899, 0.0714, 0.3591], ["Mg", 0.3791, 0.3533, 0.3271], ["Hf", 0.1706, 0.5366, 0.8114], ["Hf", 0.4253, 0.4291, 0.4607], ["O", 0.2188, 0.5862, 0.6026], ["O", 0.724, 0.4276, 0.8016], ["O", 0.9923, 0.4189, 0.3387], ["O", 0.5968, 0.2894, 0.8856], ["O", 0.3905, 0.5328, 0.5994], ["O", 0.2547, 0.4005, 0.4371], ["Mg", 0.5554, 0.3233, 0.5402], ["O", 0.334, 0.6935, 0.8354], ["Hf", 0.081, 0.6364, 0.5082], ["Hf", 0.8489, 0.0726, 0.6556], ["O", 0.1537, 0.7384, 0.4429], ["Mg", 0.5965, 0.3403, 0.4131], ["O", 0.2583, 0.6212, 0.372], ["Hf", 0.6743, 0.1813, 0.5945], ["Hf", 0.077, 0.8169, 0.6027], ["O", 0.1852, 0.9879, 0.6276], ["Hf", 0.6883, 0.3684, 0.7244], ["O", 0.9608, 0.6602, 0.5531], ["Hf", 0.3894, 0.3877, 0.7547], ["O", 0.6796, 0.9455, 0.427], ["Mg", 0.6093, 0.5926, 0.3632], ["Mg", 0.4413, 0.6023, 0.8402], ["Hf", 0.1452, 0.4069, 0.3722], ["O", 0.3496, 0.912, 0.7595], ["H", 0.9832, 0.4252, 0.3012], ["H", 0.9629, 0.9125, 0.3319], ["H", 0.7953, 0.3216, 0.2217], ["H", 0.5478, 0.5487, 0.2607], ["H", 0.2058, 0.0681, 0.8623], ["H", 0.1024, 0.4117, 0.9014], ["H", 0.9953, 0.1079, 0.8723], ["H", 0.5374, 0.2367, 0.9123]]}, "definitions": "The barrier for holes is the channel's valence edge less the insulator's, and that for electrons is the insulator's conduction edge less the channel's. By our own rule, the glass's valence edge passes over one filled level for every 20 anions, which in oxides usually puts it 0.2 to 0.7 eV under the highest, and with nitrogen can put it further. Its conduction edge passes over up to as many empty levels that are spread over fewer than ten atoms.", "run_times": ["r²SCAN and HSE06 on the channel in our DFT code, 2 runs (3 to 12 atoms): 17 to 235 s each on 16 vCPUs (AMD EPYC, Intel Xeon).", "melt, quench and vibrations of the glass with PET-MAD, 6 runs (104 atoms): 1,534 to 2,556 s each on 4 vCPUs (AMD EPYC).", "r²SCAN relaxation of the glass in our DFT code, 6 runs (104 atoms): 89 to 651 s each on 16 vCPUs (AMD EPYC, Intel Xeon).", "levels of the glass in our DFT code, once with HSE06 and twice with dielectric-dependent PBE0, 6 runs (104 atoms): 507 to 1,567 s each on 16 vCPUs (AMD EPYC, Intel Xeon).", "melt and quench of the film with PET-MAD, 16 runs (160 atoms): 1,097 to 3,594 s each on 4 vCPUs (AMD EPYC, Intel Xeon).", "relaxation of the sheet on the film with PET-MAD and D3, 16 runs (196 atoms): 483 to 743 s each on 4 vCPUs (AMD EPYC).", "r²SCAN+rVV10 relaxation of the stack in our DFT code, 16 runs (196 atoms): 129 to 332 s each on 16 vCPUs (AMD EPYC, Intel Xeon)."]}